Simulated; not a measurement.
{"formula": "CsK2VF6", "space_group": "P2_1/c", "property": "refractive index and optical absorption", "method": {"name": "r²SCAN+U by independent particles, moved to HSE06's gap, without excitons, local fields, phonons or spin–orbit coupling", "program": "dft", "known_error": "We have no test on magnets, and in our tests on 54 other crystals with direct gaps over 1.2 eV, it missed the refractive index measured below the gap by 3% on average."}, "notes": ["In a magnet one shift for all transitions is crude, and those within an ion's own shell, which colour many such crystals, are missing.", "The onsets share the error of HSE06's gap. In our tests on 44 magnetic insulators of 3d metals, HSE06 missed the measured gap, mostly an edge of absorption, by 0.7 eV on average, and was usually too wide.", "Coordinates of k are in the reciprocal axes of the conventional cell.", "The remaining notes are on the crystal's structure and ground state.", "In our tests on five chlorides and bromides, the gap in r²SCAN with a U was up to 1.5 eV too narrow. We have tested no fluoride, whose gap may be several eV too narrow.", "r²SCAN+U can choose the wrong magnetic order, or give one to a crystal that really has none."], "caution": "The crystal's structure or ground state is in some doubt; see the notes after the results.", "values": {"refractive_index_at_long_wavelengths": 1.45, "electronic_permittivity": 2.1, "refractive_index_at_589_nm": 1.46, "birefringence_at_long_wavelengths": 0.007, "birefringence_at_589_nm": 0.007, "abbe_number": 82, "onset_of_direct_absorption_at_1_per_μm_eV": 7.28, "onset_above_band_gap_eV": 3.57, "onset_of_direct_absorption_at_10_per_μm_eV": 7.62, "direct_absorption_at_589_nm_per_μm": 0, "efficiency_of_an_ideal_solar_cell_0.5_μm_thick_by_direct_absorption_percent": 0.0}, "structure": {"cell": {"a": 6.198, "b": 6.779, "c": 10.615, "beta": 124.31}, "sites": [["Cs", "2a", 0, 0, 0], ["K", "4e", 0.218, 0.0279, 0.7274], ["V", "2d", 0.5, 0, 0.5], ["F", "4e", 0.2159, 0.1479, 0.4823], ["F", "4e", 0.2467, 0.7101, 0.8784], ["F", "4e", 0.4355, 0.1245, 0.3155]], "relaxed_in": "r²SCAN+U (U = 1 eV on V)", "starting_structure": "a calculated one from the Alexandria database"}, "ground_state": {"method": "r²SCAN+U", "program": "dft", "energy_above_hull_meV_per_atom": 46, "magnetic_order": "ferromagnetic", "kind_of_order_is_decided_in_this_method": false}, "notes_on_the_results": {"notes": ["Every transition is moved up by 1.81 eV, which makes the least direct gap 3.73 eV, as in HSE06. The band gap in HSE06 is 3.71 eV, and without phonons nothing is absorbed between the two.", "The transition across r²SCAN+U's least direct gap, at the zone-boundary point k = (0.5, 0, 0), is forbidden or nearly so: its Kane energy 2|p|²/m is under 0.01 eV. No transition at that point up to 3.0 eV higher has a mean Kane energy of 1 eV.", "Direct absorption that is under 1 per μm, but can still matter in a thick piece, begins at the least direct gap of 3.73 eV.", "Some polarisation reaches 1 per μm at 7.26 eV, and at 7.47 eV all of them do, a spread of 0.21 eV. The first polarisation lies at 11° from a and the last at 4° from a, 16° apart. In between, the strongest absorption falls back to 0.63 per μm, at 7.34 eV.", "Up to 11 eV, the mean ε₂, smoothed by 0.1 eV, has peaks of 0.70 at 7.8 eV, 0.59 at 9.0 eV, 1.8 at 10.1 eV and 2.7 at 10.9 eV.", "The remaining notes are on the crystal's structure and ground state.", "The magnetic order is undecided, since the lowest states are too close to rank with confidence."]}, "run_times": {"this_property": ["HSE06 single point with band energies (20 atoms, 24 k-points, bands at 6 k-points, spin-polarised): 64 s on 16 vCPUs (Intel Xeon).", "r²SCAN+U single point with independent-particle optics (20 atoms, 120 k-points, 167 bands, k·p interpolation between the k-points, spin-polarised): 2.0 min on 16 vCPUs (Intel Xeon).", "r²SCAN+U single point with independent-particle optics (20 atoms, 120 k-points, 1 k-point for the optics, 42 empty bands, spin-polarised): 99 s on 16 vCPUs (Intel Xeon).", "Together these used 76 vCPU-minutes."]}}